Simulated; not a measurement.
{"formula": "In2Te3", "space_group": "I4_1md", "property": "lattice thermal conductivity", "of": {"temperature_K": 600}, "method": {"name": "the phonons' Boltzmann equation by relaxation times, with three-phonon and isotope scattering, and wave-like tunnelling between branches, on forces from r²SCAN+rVV10", "program": "The DFT code and phono3py 4.13, with our own scripts for the force constants", "known_error": "In our tests near 300 K, some in PBEsol, crystals that were too anharmonic for this method or had imaginary modes came out at 0.3 to 4 times the measured value."}, "notes": ["An element's sites are numbered in the order in which the structure lists them.", "Wavevectors q are in the reciprocal axes of the conventional cell.", "The values leave out spin–orbit coupling.", "The remaining notes are on the crystal's structure and ground state.", "The gap in r²SCAN+rVV10 is typically 20 to 30% too narrow, by our tests.", "With spin–orbit coupling a gap in r²SCAN+rVV10 is usually too narrow, so it needn't be nearer the real one than the gap without."], "caution": "Some of these results are doubtful; see the notes after them.", "values": {"conductivity_W_per_m_K": null}, "structure": {"cell": {"a": 8.071, "c": 12.424}, "sites": [["In", "8b", 0, 0.2342, 0], ["Te", "4a", 0, 0, 0.6119], ["Te", "8b", 0, 0.2385, 0.2251]], "relaxed_in": "r²SCAN+rVV10", "starting_structure": "a calculated one from the Alexandria database"}, "ground_state": {"method": "r²SCAN+rVV10", "program": "dft", "energy_above_hull_meV_per_atom": 39, "magnetic_order": "none"}, "notes_on_the_results": {"notes": ["The conductivity isn't settled, since the fitted force constants give imaginary phonons, among them one of 6i cm⁻¹ at q = (2/7, 0, 0) (in the Brillouin zone of I4_1md), moving the atoms mostly perpendicular to c, with 69% of its kinetic energy on Te (38% on Te2 and 32% on Te1) and 31% on In, which may be the fit's error or a real instability.", "With the imaginary modes simply left out, phono3py gives 0.32 W/(m K) at 600 K, as a mean over directions, with principal values from 0.21 to 0.38. That is by relaxation times and tunnelling, and without four-phonon scattering. It may be far off, and counts as no value. In our test in DFT, five real crystals with modes of up to 110i cm⁻¹ came out at 0.3 to 1.9 times their measured conductivities.", "In its harmonic spectrum, by frozen waves, a mode at Γ or on the zone's boundary is too soft, beside the calculation's noise, to be sure of its frequency or that it's real.", "The remaining notes are on the crystal's structure and ground state.", "The crystal lies 39 meV per atom above another structure of this formula, one from our own calculations in space group Cc."]}, "run_times": {"this_property": ["Drawing of randomly displaced supercells: 1 s on 4 vCPUs (Intel Xeon).", "r²SCAN+rVV10 single point, 112 runs: from 9 s (30 atoms, 2×2×2 k-mesh) to 42 s (50 atoms, 12 k-points) on 16 vCPUs (AMD EPYC), summing to 31 min.", "r²SCAN+rVV10 single point, 20 runs (30 atoms, 4 k-points): 15 to 21 s each on 4 vCPUs (AMD EPYC), summing to 5.9 min.", "r²SCAN DFPT permittivity and Born charges with their ground state (10 atoms, 75 k-points, further k-points of its own for the field's response): 66 s on 16 vCPUs (AMD EPYC).", "phono3py, harmonic phonons, after a fit of force constants to given forces (10 atoms, 810 q-points): 28 s on 16 vCPUs (AMD EPYC).", "phono3py, phonon Boltzmann transport by relaxation times with three-phonon scattering, after a fit of force constants to given forces (10 atoms, 810 q-points): 79 s on 16 vCPUs (AMD EPYC).", "Together these used 9.4 vCPU-hours."]}}